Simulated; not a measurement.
{"formula": "Cu3Si", "space_group": "Pmmm", "property": "orbital make-up of the electronic states", "method": {"name": "r²SCAN, with Löwdin's projections of the states", "program": "our DFT code", "known_error": "In our tests on 61 crystals, our DFT code and VASP agreed within 0.05 eV on a centre and 1 point on a share nine times in ten, but another choice of orbitals often changes a share by 10 to 60% of itself, and typically moves a centre by 0.1 eV, or by 0.3 for an early metal's d and 0.7 for a metal's p."}, "notes": ["Our DFT code projects the states on free atoms' orbitals, made orthogonal by Löwdin's method, and our own script averages over energy, so counts and shares are approximate.", "A shell's centre is the mean energy of the middle 80% of its filled states, over all its element's atoms, and its marks are the means around their 10% and 90% points. Its count includes its share of the bonds, so a formally empty shell has one too.", "Energies are from the Fermi level, and states are counted down to −12 eV, or −17 for Si 3p. A shell may have gaps between its marks, so its centre is a mean and needn't be a level. Weight in a distant band can pull a mark far out, and the centre too.", "Densities of states are of both spins, and are converged to about 5%, except beside narrow peaks and in dips. Those at the Fermi level are averaged over about 0.1 eV, so beside a steep edge they take in its tail."], "caution": "Some of these results are doubtful; see the notes after them.", "structure": {"cell": {"a": 2.615, "b": 3.599, "c": 4.999}, "sites": [["Cu", "1a", 0, 0, 0], ["Cu", "2t", 0.5, 0.5, 0.2511], ["Si", "1c", 0, 0, 0.5]], "relaxed_in": "r²SCAN", "starting_structure": "a calculated one from the Alexandria database"}, "values": {"filled_shells": {"Cu 3d": {"electrons_per_atom": 9.7, "centre_eV": -3.56, "lower_mark_eV": -5.1, "upper_mark_eV": -2.2}, "Si 3p": {"electrons_per_atom": 3.2, "centre_eV": -4.87, "lower_mark_eV": -8.9, "upper_mark_eV": -0.9}}, "states_at_the_fermi_level_per_eV_per_atom": 0.31, "mean_states_per_eV_per_atom_in_ranges_from_the_fermi_level": {"−1.5 to 0 eV": 0.36, "−0.3 to 0 eV": 0.34, "0 to 0.3 eV": 0.3, "0 to 1.5 eV": 0.25}, "shares_at_the_fermi_level_percent": {"Si 3p": 29, "Cu 3d": 25, "the rest": 47}, "states_at_the_fermi_level_per_eV_per_atom_of_its_element": {"Cu 3d": 0.1, "Si 3p": 0.35}}, "ground_state": {"method": "r²SCAN", "program": "our DFT code", "energy_above_hull_meV_per_atom": 93, "magnetic_order": "none"}, "notes_on_the_results": {"notes": ["Within 1.5 eV of the Fermi level the density of states, per eV and atom and averaged over about 0.1 eV, is highest (0.46) at the lower end of that range. Within 1.5 eV of the Fermi level it is lowest (0.19) at +0.85 eV.", "The rest of the states lies in shells that aren't named, such as most elements' outer s, or in no orbital, as between the atoms. At the Fermi level it is so large that the named shells are a poor description. Most metals' empty p shells aren't projected on, so their neighbours' counts and shares take in part of that weight.", "The remaining notes are on the crystal's structure and ground state.", "Another structure of this formula, one built by analogy in space group Pmmn, lies 81 meV per atom below the crystal."]}, "run_times": {"this_property": ["Our DFT code, r²SCAN single point with density of states (4 atoms, 980 k-points, 5,850-point k-mesh for the density of states): 28 s on 4 vCPUs (AMD EPYC)."]}}